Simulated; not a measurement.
{"title": "Diffusion of Zn through Ta₂N, by Ta vacancies", "series": ["Guests in Ta₂N, on the Ta site", "Zn in conducting nitrides, on a metal's site"], "method": "Plane-wave PAW DFT in our DFT code, in a neutral periodic cell of the ideal crystal, of fixed size, at 0 K, with no zero-point energy or spin–orbit coupling. The learned potential PET-OMat-S 1.0 proposed starting structures, and gives none of the values. r²SCAN relaxed them with quicker settings: a 2×2×2 k-mesh, a smearing of 0.2 eV, coarser grids, larger cores for a host's late metals, and plane waves that fade out around 390 eV. r²SCAN's energies are single points at those structures, on a 6×6×6 mesh (interpolated from a coarser one) with that cutoff at 510 eV and a search for lower electronic and magnetic states, and are extrapolated from a smearing of 0.1 eV to none. PBEsol, RPBE and optB86b-vdW gave single points on the coarse mesh, with spin only where r²SCAN has moments and with those structures stretched to each one's own lattice, and take r²SCAN's correction for the mesh. Tantalum has 13 valence electrons.", "search": "The potential found 27 forms and tried 107 paths between them. r²SCAN then made 20 relaxations, screened the saddles that could matter by single points, and made 11 climbing-image elastic bands, from bent starts. No saddle's vibrations were calculated. The search allows one vacancy, within 5.5 Å of the guest, and at most one host atom on a wrong site, so it leaves out clusters of vacancies. This is diffusion through the perfect lattice, while in a real film grain boundaries are often much faster.", "definitions": "The migration barrier is the highest saddle of the lowest path found on which the guest can travel without end, over the defect's lowest form. The pair has to travel as a whole, so the vacancy must also get round the guest, or leave it and come back. A binding energy is positive where the two attract. The activation energies are the highest saddle over the lone guest on its site, with and without the cost of making the vacancy, and hold at low temperature while few guests are paired. But where a vacancy costs less than the binding energy, most guests on these sites are paired in equilibrium, so the one with equilibrium vacancies counts from the pair, and equals the migration barrier. Clusters aren't allowed for. A guest that prefers another sort of site has to pay that difference too. A removed host atom goes to a reservoir at either of two limits. Each is where the host meets that pure element (body-centred cubic Ta; N₂ gas) or, if that comes first, where the other element's vacancies cost nothing. Each method has its own limits, which are named as in r²SCAN. These are outer bounds, which ignore antisites, the host's other compounds and any that the guest would form. A relaxation volume is by how much the defect would swell the crystal at a fixed shape (which the bulk modulus also assumes), and directions are on the conventional cell's three axes.", "known_errors": "Against measurements, the main method's activation energies with equilibrium vacancies, taken at a pure element's chemical potential or midway between the two and not at these records' narrower limits, were 51% off on average (2.25 eV, and at worst 101% too high, for Mo in MoSi₂) for 10 cases in TiC, ZrC, NbC, NiAl, MoSi₂, TiSi₂, CoSi₂ and TiN, and 9 were too high. That misses our mark for the values. The other functionals erred alike. The cell's size and the search's limits explain a part. The rest, which wasn't tested, is probably that real samples are off stoichiometry, and diffuse by clusters of defects or along boundaries. So diffusion in a real film may be many decades faster. The barrier wasn't checked apart from the other terms. In tests, a final mesh 1.6 times as dense moved 9 barriers by 0.01 eV on average (0.4% of their size, and 0.03 eV at most), and 21 vacancies' formation energies by 0.03 eV on average (1.4% of their size, and 0.13 eV at most). Cells of twice the size moved 14 barriers by 0.09 eV on average (3.0% of their size, and 0.39 eV at most), and 12 vacancies' formation energies by 0.07 eV on average (2.3% of their size, and 0.29 eV at most). VASP in our DFT code's place moved 7 barriers by 0.01 eV on average (0.3% of their size, and 0.02 eV at most), and 4 vacancies' formation energies by 0.01 eV on average (0.3% of their size, and 0.02 eV at most). The search can miss a lower path or form. Of 53 routes that a test searched again, twice as hard and with other potentials, 4 ended with a saddle or a resting form over 0.1 eV lower, and 2 with one that much higher, by up to 23% of the barrier. Binding energies are less sure in proportion. The denser mesh moved 7 of them by 0.03 eV on average (9% of their size, and 0.06 eV at most), and the larger cells moved 10 by 0.04 eV (10%, and 0.14 eV at most).", "host": {"name": "Ta₂N", "structure": "ε-Fe₂N type, a hexagonal metal with half its octahedral holes filled", "space_group": "P-31m (162)", "r²SCAN lattice constants, Å": [5.29, 5.29, 4.931], "r²SCAN bulk modulus, GPa": 298, "supercell": "108 sites, at least 11.67 Å from their images", "formation energy, eV per atom": {"r²SCAN": -1.03, "PBEsol": -1.06, "RPBE": -0.78, "optB86b-vdW": -1.03}, "r²SCAN mean Bader charges, e": {"Ta": 0.93, "N": -1.86}, "r²SCAN chemical potentials, in eV from the pure elements'": {"Ta-rich": {"Ta": 0.0, "N": -3.09}, "N-rich": {"Ta": -1.54, "N": 0.0}}}, "values": {"migration barrier, eV": {"r²SCAN": 3.58, "PBEsol": 3.62, "RPBE": 3.39, "optB86b-vdW": 3.53}, "vacancy's formation energy, eV": {"against pure Ta": {"r²SCAN": 2.55, "PBEsol": 2.77, "RPBE": 2.24, "optB86b-vdW": 2.67}, "Ta-rich": {"r²SCAN": 2.55, "PBEsol": 2.77, "RPBE": 2.24, "optB86b-vdW": 2.67}, "N-rich": {"r²SCAN": 1.0, "PBEsol": 1.18, "RPBE": 1.06, "optB86b-vdW": 1.12}}, "activation energy with equilibrium vacancies, eV": {"Ta-rich": {"r²SCAN": 5.93, "PBEsol": 6.18, "RPBE": 5.42, "optB86b-vdW": 5.97}, "N-rich": {"r²SCAN": 4.39, "PBEsol": 4.6, "RPBE": 4.25, "optB86b-vdW": 4.42}}, "binding energy of the lowest pair, eV": {"r²SCAN": 0.2, "PBEsol": 0.21, "RPBE": 0.21, "optB86b-vdW": 0.23}, "activation energy at a fixed concentration of vacancies, eV": {"r²SCAN": 3.38, "PBEsol": 3.42, "RPBE": 3.18, "optB86b-vdW": 3.3}, "r²SCAN binding energy of a pair 5.29 Å apart, partly with the quicker settings, eV": -0.01, "the path's highest hop that moves the guest": {"in which": "the guest moves 2.68 Å", "its top over the lowest pair, eV": {"r²SCAN": 0.41, "PBEsol": 0.44, "RPBE": 0.4, "optB86b-vdW": 0.43}}, "directions": "That barrier is for travel within the (0 0 1) plane or any equivalent. A vacancy that goes further than 5.5 Å from the guest wasn't tried, and might open more directions at that barrier.", "migration barrier in all three dimensions (an upper bound), eV": {"r²SCAN": 3.87, "PBEsol": 3.79, "RPBE": 3.69, "optB86b-vdW": 3.71}, "agreement": "r²SCAN, PBEsol, RPBE and optB86b-vdW put the migration barrier from 3.39 to 3.62 eV, a spread of 6% of r²SCAN's value."}, "rates": {"about": "Each is log₁₀ of a rate in s⁻¹, as ν exp(−E/kT) with that functional's energy. ν is 3.2 THz, the frequency in a sine-shaped well of the limiting hop's r²SCAN height, length and mass. That leaves out the entropy and the number of equivalent hops, which can add two or more decades, and an error of 0.1 eV is 0.75 decades at 400 °C.", "one pair's passages over the highest saddle": {"100 °C": {"r²SCAN": -35.8, "PBEsol": -36.4, "RPBE": -33.3, "optB86b-vdW": -35.2}, "400 °C": {"r²SCAN": -14.3, "PBEsol": -14.6, "RPBE": -12.9, "optB86b-vdW": -13.9}, "800 °C": {"r²SCAN": -4.3, "PBEsol": -4.5, "RPBE": -3.4, "optB86b-vdW": -4.1}}}, "the lowest form, in r²SCAN": {"form": "The guest is on a site of Ta, 0.32 Å from its centre. Empty site: Ta (2.7 Å from the guest).", "guest's nearest atoms' distances, Å": {"N": [2.25, 2.36, 2.36], "Ta": [2.83, 2.83, 2.87, 2.87]}, "guest's Bader charge, e": 0.23, "guest's Bader volume, Å³": 14.6, "guest's moment, μB": 0.0, "relaxation volume, Å³": -4.9, "atoms around the guest (x y z from it, Å)": "N 2.00 0.00 1.04; N -0.75 1.58 -1.58; N -0.75 -1.59 -1.58; Ta 1.01 1.52 2.16; Ta 1.01 -1.52 2.16; Ta -2.44 1.49 -0.24; Ta -2.44 -1.49 -0.24; Ta 0.14 3.01 -0.27; Ta 0.14 -3.01 -0.27; Ta -1.60 0.00 -2.72; Ta 2.78 1.50 -0.25; Ta 2.78 -1.51 -0.24; Ta 1.00 1.53 -2.77; Ta 1.00 -1.53 -2.77; N -3.36 0.00 0.93"}, "the highest saddle, in r²SCAN": {"on a hop in which": "an atom of Ta moves 2.92 Å", "that atom's nearest atoms' distances, Å": {"N": [1.94]}, "guest's nearest atoms' distances, Å": {"N": [2.15, 2.21, 2.68], "Ta": [2.59, 2.76]}, "guest's Bader charge, e": 0.11, "guest's Bader volume, Å³": 12.8, "guest's moment, μB": 0.0, "relaxation volume, Å³": -0.2, "atoms around the guest (x y z from it, Å)": "N 1.76 -0.27 1.21; N -1.06 1.33 -1.41; Ta -1.48 -2.12 0.17; N -1.06 -1.79 -1.69; Ta 0.77 1.26 2.33; Ta -0.15 2.79 -0.12; Ta 2.51 1.25 -0.07; Ta -2.74 1.18 -0.12; Ta 0.70 1.27 -2.61; Ta 0.71 -1.74 2.33; Ta 2.43 -1.81 -0.11; Ta -1.93 -0.29 2.33; Ta 0.76 -1.79 -2.57; Ta -1.89 -0.22 -2.65; N 1.63 2.77 -1.33"}, "path": {"about": "Energies here are r²SCAN's with the quicker settings, over form A, which is the lowest with the final ones. These hops can be repeated without end, and each round advances the guest by 2.65 Å along [0 1 0] on average.", "forms": {"A": {"energy, eV": 0.0, "form": "The guest is on a site of Ta, 0.32 Å from its centre. Empty site: Ta (2.7 Å from the guest)."}, "B": {"energy, eV": 0.27, "form": "The guest is on a site of Ta, 0.27 Å from its centre. Empty site: Ta (2.8 Å from the guest)."}, "C": {"energy, eV": 0.36, "form": "The guest is on a site of Ta, 0.25 Å from its centre. Empty site: Ta (2.9 Å from the guest)."}}, "hops": [{"from": "A", "to": "B", "in which": "an atom of Ta moves 2.91 Å", "top, eV": 3.23}, {"from": "B", "to": "C", "in which": "an atom of Ta moves 2.92 Å", "top, eV": 3.6}, {"from": "C", "to": "B", "in which": "the guest moves 2.68 Å", "top, eV": 0.42}, {"from": "B", "to": "A", "in which": "an atom of Ta moves 2.91 Å", "top, eV": 3.23}]}, "run_times": ["r²SCAN relaxation of the perfect supercell, in our DFT code (108 atoms): 62 s on 16 vCPUs (AMD EPYC).", "r²SCAN single points at the full cutoff, on the fine mesh with a search for lower electronic states, and on the coarse mesh, in our DFT code, 10 runs (107 to 108 atoms): 356 to 1,339 s each on 32 vCPUs (AMD EPYC, Intel Xeon).", "single points in PBEsol, RPBE, optB86b-vdW, in our DFT code, 4 runs (107 to 108 atoms): 112 to 2,310 s each on 8 vCPUs (AMD EPYC, Intel Xeon).", "relaxations of a reference crystal or molecule in each functional, in our DFT code, 8 runs (1 to 9 atoms): 5 to 60 s each on 8 vCPUs (AMD EPYC).", "a search for forms and paths with the learned potential PET-OMat-S 1.0, which only proposes structures (107 atoms): 720 s on 8 vCPUs (AMD EPYC).", "a stretch of the search for the lowest path, which is many r²SCAN relaxations and elastic bands, in our DFT code, 3 runs (107 atoms): 111 to 2,965 s each on 16 vCPUs (AMD EPYC, Intel Xeon).", "a search for single sites' forms with the learned potential PET-OMat-S 1.0, which only proposes structures, 2 runs (107 to 108 atoms): 71 to 506 s each on 4 vCPUs (AMD EPYC, Intel Xeon).", "r²SCAN relaxations of one site, in our DFT code, 2 runs (107 to 108 atoms): 132 to 264 s each on 8 vCPUs (AMD EPYC, Intel Xeon)."]}